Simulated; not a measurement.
{"formula": "Yb2GeSe4", "space_group": "P2_1/m", "property": "band gap", "method": {"name": "HSE06, without phonons or spin–orbit coupling", "program": "dft", "known_error": "In our tests on two compounds of divalent ytterbium, HSE06's gap without spin–orbit coupling was 0.3 and 0.85 eV narrower than the measured one."}, "notes": ["HSE06 with spin–orbit coupling isn't set up here for magnets.", "Spin–orbit coupling, which is left out, may change this gap.", "Coordinates of k are in the reciprocal axes of the conventional cell.", "The remaining notes are on the crystal's structure and ground state.", "A real form can lie above another if it is made at high pressure or temperature. DFT can also misrank two forms, as r²SCAN puts rutile above anatase, and hcp Co above bcc.", "r²SCAN binds trivalent Yb too weakly, by about 0.6 eV for each Yb atom beyond its usual error, and divalent YbCl₂ by 0.4, in our tests against measurement."], "caution": "Some of these results are doubtful; see the notes after them.", "structure": {"cell": {"a": 6.727, "b": 6.869, "c": 7.846, "beta": 106.76}, "sites": [["Yb", "2e", 0.2403, 0.25, 0.0635], ["Yb", "2e", 0.2203, 0.25, 0.5512], ["Ge", "2e", 0.7483, 0.25, 0.1854], ["Se", "2e", 0.5725, 0.25, 0.4076], ["Se", "2e", 0.5642, 0.25, 0.8768], ["Se", "4f", -0.0028, 0.5062, 0.246]], "relaxed_in": "r²SCAN+rVV10", "starting_structure": "a calculated one from the Materials Project"}, "values": {"band_gap_eV": 1.09, "gap_type": "indirect", "valence_top_at": "Γ", "conduction_bottom_at": "zone-boundary point k = (0.5, 0, 0)", "least_direct_gap_eV": 1.15, "least_direct_gap_at": "zone-boundary point k = (0.5, 0, 0)", "band_gap_with_spin_orbit_eV": null}, "ground_state": {"method": "r²SCAN+rVV10", "program": "dft", "energy_above_hull_meV_per_atom": 135, "band_gap_eV": 0.0, "band_gap_with_spin_orbit_eV": 0.0, "magnetic_order": "ferromagnetic", "kind_of_order_is_decided_in_this_method": false}, "notes_on_the_results": {"notes": ["HSE06 loses the moments that r²SCAN+rVV10 has, so its result is for a state without any.", "The structure was relaxed as a metal's, since r²SCAN+rVV10 leaves it no gap.", "The remaining notes are on the crystal's structure and ground state.", "Another structure of this formula, one built by analogy with a form of Sr₂GeSe₄, in space group Ama2, lies 45 meV per atom below the crystal.", "The magnetic order is undecided, since no order with opposed spins was tried. DFT often gives a metal weak moments that the real one lacks, so this one's may not be real.", "r²SCAN puts ytterbium's filled 4f states too high, which often closes a gap, and then makes its magnetic order unreliable. In that functional the crystal's electrons nearly fill whole bands, so the real one may well be a semiconductor.", "Its moment on Yb probably comes from its 4f states lying too high, since divalent Yb has none."]}, "run_times": {"this_property": ["HSE06 single point with band energies, 2 runs (14 atoms, 54 k-points, spin-polarised): 9.8 min (bands at 5 k-points) and 12 min (bands at 9 k-points) on 32 vCPUs (AMD EPYC)."]}}